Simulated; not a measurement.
{"formula": "SnTe2Se6", "space_group": "C2/m", "property": "electric field gradients and quadrupole couplings", "method": {"name": "r²SCAN+rVV10", "program": "dft", "known_error": "In our tests on 74 crystals, 83 quadrupole couplings of various elements lay typically 10% from the measured ones, and within 25% four times in five, though small ones can be far off."}, "notes": ["The gradients are for atoms at rest. Vzz is the tensor's principal value of largest size. A site's number counts its element's sites in the structure's order.", "Spin–orbit coupling is left out, which can move the gradients at and beside Sn and Te. In our tests it moved some heavy elements' by next to nothing, and Bi's in Bi₂Se₃ by over half."], "caution": "Some of these results are doubtful; see the notes after them.", "values": {"sites": {"Sn": {"Vzz_1e21_V_per_m2": -1.47, "asymmetry": 0.47}, "Te": {"Vzz_1e21_V_per_m2": 2.35, "asymmetry": 0.35}, "Se1": {"Vzz_1e21_V_per_m2": -4.45, "asymmetry": 0.98}, "Se2": {"Vzz_1e21_V_per_m2": 3.55, "asymmetry": 0.79, "Vzz_axis": "at 47° to its shortest bond (to Te)"}, "Se3": {"Vzz_1e21_V_per_m2": -10.1, "asymmetry": 0.55, "Vzz_axis": "at 46° to its shortest bond (to Sn)"}}}, "structure": {"cell": {"a": 16.757, "b": 3.902, "c": 7.707, "beta": 102.26}, "sites": [["Sn", "2a", 0, 0, 0], ["Te", "4i", 0.3341, 0, 0.6674], ["Se", "4i", 0.1657, 0, 0.0696], ["Se", "4i", 0.1604, 0, 0.5912], ["Se", "4i", 0.504, 0, 0.7532]], "relaxed_in": "r²SCAN+rVV10", "starting_structure": "a calculated one from the Alexandria database"}, "ground_state": {"method": "r²SCAN+rVV10", "program": "dft", "energy_above_hull_meV_per_atom": 14, "magnetic_order": "none"}, "notes_on_the_results": {"notes": ["By Löwdin's projections, Se1's p orbital along the axis of Vzz holds 1.51 electrons, and the two across it 1.45 each on average; Se2's p orbital along the axis of Vzz holds 1.45 electrons, and the two across it 1.47 each on average; Se3's p orbital along the axis of Vzz holds 1.56 electrons, and the two across it 1.43 each on average. These counts move charge from anions to cations, so they compare only between sites with like neighbours, and to about 0.03 electron. In our tests an imbalance of under 0.2 electron followed the gradient poorly.", "Where the asymmetry is near 1, Vzz's sign and axis say little.", "The remaining notes are on the crystal's structure and ground state.", "In r²SCAN+rVV10, a gap as narrow as this crystal's is often half the real one, or less."]}, "run_times": {"this_property": ["r²SCAN+rVV10 single point with electric field gradients (9 atoms, 160 k-points): 37 s on 4 vCPUs (AMD EPYC).", "r²SCAN+rVV10 single point (9 atoms, 160 k-points): 48 s on 4 vCPUs (AMD EPYC).", "Together these used 5.7 vCPU-minutes."]}}